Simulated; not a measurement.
{"formula": "Fe2PtCu", "space_group": "P4/mmm", "property": "optical response and colour of a metal", "method": {"name": "r²SCAN", "program": "dft", "known_error": "In our tests on 21 metals, its reflectance near 633 nm missed the measured one by 4 percentage points in the median, but by 19 to 28 in copper, TiN and AuAl₂, and in an earlier test by 38 in VN."}, "notes": ["The spectrum is that of independent particles, without local fields or spin–orbit coupling. The free electrons' damping isn't calculated, but taken as 0.1 eV. The transitions between bands are smeared by 0.1 eV, and their lifetimes, which would smooth peaks and dips, are left out.", "A reflectance is a flat surface's at normal incidence, and the colour is that of its mirror reflection in daylight. They and ε are means over polarisations. The film is free-standing and has that mean ε, and the sunlight is AM1.5G. The sphere is far smaller than the wavelength, and a value for a range is a mean over photon energy.", "r²SCAN puts the filled d bands of Cu too high, so any transitions from them begin too low, in a true metal by some tenths of an eV. These are the figures of the magnetic order that is given, and can change much with that order. The plasma energy and colour can be far off if the moments are false.", "The lowest plasmon is taken as the first energy at which ε₁ rises through zero with an ε₂ under 2, or under 5 if that zero is sharp.", "The remaining notes are on the crystal's structure and ground state.", "r²SCAN puts the magnetic metals Cr, Fe and Co too low in energy beside many of their compounds, so one that has been made can seem unstable, most of all where that element is among its competing phases.", "r²SCAN can give a metal moments that are too large, or that the real one lacks, and can choose the wrong order."], "structure": {"cell": {"a": 3.651, "c": 3.853}, "sites": [["Fe", "2e", 0, 0.5, 0.5], ["Pt", "1a", 0, 0, 0], ["Cu", "1c", 0.5, 0.5, 0]], "relaxed_in": "r²SCAN", "starting_structure": "a calculated one from the Alexandria database"}, "values": {"unscreened_plasma_energy_of_free_electrons_eV": 5.96, "least_unscreened_plasma_energy_over_polarisations_eV": 5.42, "polarisation_of_plasmon_and_onset": "across c", "lowest_plasmon_eV": null, "interband_onset_eV": null, "reflectance_percent": {"450 nm": 54, "550 nm": 62, "633 nm": 64, "650 nm": 64}, "permittivity_at_633_nm": {"ε1": -9.3, "ε2": 23}, "interband_ε2": {"0.5 eV": 35, "0.75 eV": 35, "1 eV": 53, "1.25 eV": 40, "1.5 eV": 29, "2 eV": 22, "3 eV": 13, "5 eV": 6.6}, "plasmonic_quality_−ε1/ε2_at_633_nm": 0.41, "colour_CIELAB": {"L*": 83, "a*": -2, "b*": 7, "C*": 7}, "sunlight_absorbed_by_an_opaque_piece_percent": 34, "daylight_through_a_10_nm_film_percent": 22, "width_of_hyperbolic_range_eV": 0.0, "absorption_of_a_small_sphere_in_water_um2_per_um3": {"400 to 700 nm": 16, "700 to 1350 nm": 3.8}, "mean_interband_ε2_from_800_to_2500_nm": 39}, "ground_state": {"method": "r²SCAN", "program": "dft", "energy_above_hull_meV_per_atom": 27, "magnetic_order": "ferromagnetic"}, "notes_on_the_results": {"notes": ["The free electrons' plasma energy is 5.96 eV (6.2 across c and 5.4 along c). The plasmon is given for light polarised across c, where the crystal conducts best. That polarisation's ε₁ first rises through zero at 10.35 eV, but with an ε₂ of 2.5 that is too damped to count as a plasmon. With such a loss a zero counts only if its width is under a fifth of its energy, and this one's width is 9.40 eV. That polarisation has no plasmon up to 24 eV.", "Up to 8 eV, the mean ε₂ of the transitions between bands has a local peak of 54 at 1.0 eV. For light polarised across c, the ε₂ of the transitions between bands is already over 1 at 0.3 eV, the lowest energy that is looked at, so no onset is given.", "At 633 nm, depending on the polarisation, it reflects 67% across c and 58% along c, a contrast of 9 points.", "The absorption of a small sphere of it in water has no strong, clear peak between 0.5 and 5 eV, but rises to 81 μm² per μm³ by 5 eV. The sphere's plasmon needs ε₁ near −3.5 and a small ε₂.", "From 7.12 eV to 7.94 eV, ε₁ is negative for one polarisation and positive for another, and that is the widest of several such stretches. But to count as hyperbolic it has to be larger in size than ε₂ in both, and no such range is 0.05 eV wide. Within that stretch it comes nearest at 7.28 eV, where ε is −0.57 + 3.5i across c and 0.25 + 4.1i along c."]}, "run_times": {"this_property": ["r²SCAN single point with independent-particle optics (4 atoms, 3,888 k-points, 972-point k-mesh for the optics, 72 bands, k·p interpolation between the k-points, spin-polarised): 89 s on 4 vCPUs (AMD EPYC)."]}}